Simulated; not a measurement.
{"formula": "CdBeS2", "space_group": "Pmc2_1", "property": "Seebeck coefficient against doping and temperature", "of": {"carriers": "electrons"}, "method": {"name": "Boltzmann equation at a constant relaxation time, on r²SCAN's bands with spin–orbit coupling", "program": "The DFT code and BoltzTraP2 26.3.1", "known_error": "In our only tests with gaps over 1 eV in r²SCAN, on three oxides and TiCoSb, whose gaps reach 2.2 eV, it fell short of all 14 measured coefficients, typically by a third."}, "notes": ["BoltzTraP2 interpolated the bands from 132 k-points that symmetry leaves distinct, and misses further points near the edges by about 1 meV.", "Each mass is that of one parabolic band with as many electrons and the same conductivity or Seebeck coefficient.", "The values without an axis are for grains of all orientations side by side.", "While one sign of carrier conducts, the coefficient depends on how the relaxation time changes with energy, and not on its length. The second set of values has scattering in proportion to the density of states, which in doped crystals missed measurements by more, nearly always falling short, and sometimes had the wrong sign.", "Doping only moves the Fermi level in the static crystal's bands, which is crude at 10²¹ per cm³. Phonon drag and polarons are left out, and whether the crystal can be so doped or so heated isn't calculated.", "The remaining notes are on the crystal's structure and ground state.", "The gap in r²SCAN is typically 20 to 30% too narrow, by our tests."], "caution": "Some of these results are doubtful; see the notes after them.", "structure": {"cell": {"a": 3.695, "b": 6.698, "c": 6.224}, "sites": [["Cd", "2a", 0, 0.1755, 0], ["Be", "2b", 0.5, 0.3453, 0.4942], ["S", "2a", 0, 0.193, 0.4058], ["S", "2b", 0.5, 0.3787, 0.8335]], "relaxed_in": "r²SCAN", "starting_structure": "a calculated one from the Alexandria database"}, "values": {"net_doping_per_cm3": [1e+18, 1e+19, 1e+20, 1e+21], "seebeck_coefficient_microvolt_per_K": {"300 K": [-324, -144, -40, null], "600 K": [-415, -224, -77, null], "900 K": [-471, -277, -114, null]}, "seebeck_coefficient_with_scattering_by_density_of_states_microvolt_per_K": {"300 K": [-273, -104, -17, null], "600 K": [-360, -173, -37, null], "900 K": [-412, -219, -58, null]}, "seebeck_coefficient_by_axis_microvolt_per_K": {"a": {"300 K": [-324, -144, -39, null], "600 K": [-414, -223, -78, null], "900 K": [-471, -277, -114, null]}, "b": {"300 K": [-324, -145, -41, null], "600 K": [-417, -226, -80, null], "900 K": [-474, -280, -118, null]}, "c": {"300 K": [-323, -144, -38, null], "600 K": [-414, -222, -75, null], "900 K": [-468, -274, -108, null]}}, "conductivity_over_relaxation_time_1e18_per_ohm_m_s": {"300 K": [0.1, 0.99, 8.2, null], "600 K": [0.095, 0.93, 7.9, null], "900 K": [0.088, 0.87, 7.5, null]}, "conductivity_over_relaxation_time_by_axis_1e18_per_ohm_m_s": {"a": {"300 K": [0.093, 0.9, 7.4, null], "600 K": [0.087, 0.85, 7.2, null], "900 K": [0.08, 0.79, 6.8, null]}, "b": {"300 K": [0.11, 1.0, 8.8, null], "600 K": [0.1, 0.99, 8.6, null], "900 K": [0.094, 0.93, 8.2, null]}, "c": {"300 K": [0.11, 1.0, 8.4, null], "600 K": [0.099, 0.96, 8.1, null], "900 K": [0.091, 0.89, 7.5, null]}}, "fermi_level_above_the_conduction_band_bottom_eV": {"300 K": [-0.03, 0.05, 0.26, null], "600 K": [-0.12, 0.01, 0.25, null], "900 K": [-0.23, -0.04, 0.23, null]}, "conductivity_mass_in_electron_masses": {"300 K": [0.28, 0.28, 0.34, null], "600 K": [0.3, 0.3, 0.35, null], "900 K": [0.32, 0.32, 0.37, null]}, "seebeck_mass_in_electron_masses": {"300 K": [0.27, 0.27, 0.29, null], "600 K": [0.27, 0.27, 0.29, null], "900 K": [0.28, 0.28, 0.3, null]}, "highest_power_factor_over_relaxation_time_1e10_W_per_m_K2_s": {"300 K": 2.1, "600 K": 5.6, "900 K": 10}, "doping_at_that_power_factor_per_cm3": {"300 K": 1e+19, "600 K": 3e+19, "900 K": 4e+20}, "seebeck_coefficient_at_that_power_factor_microvolt_per_K": {"300 K": -134, "600 K": -138, "900 K": -70}, "with_a_coefficient_of_at_least_100_microvolt_per_K": {"highest_power_factor_over_relaxation_time_1e10_W_per_m_K2_s": {"900 K": 9.9}, "doping_at_that_power_factor_per_cm3": {"900 K": 7e+19}, "seebeck_coefficient_at_that_power_factor_microvolt_per_K": {"900 K": -138}}, "gap_of_these_bands_eV": 2.7}, "ground_state": {"method": "r²SCAN", "program": "dft", "energy_above_hull_meV_per_atom": 63, "magnetic_order": "none"}, "notes_on_the_results": {"notes": ["The bands have a gap of 2.70 eV, against a gap of 2.70 eV without spin–orbit coupling.", "Within 0.3 eV of their bottom, the conduction bands have minima at Γ (one valley).", "A null Seebeck coefficient at one doping is where the Fermi level would lie over 0.5 eV beyond the gap, which wasn't calculated.", "The highest power factor is sought among the dopings of 10¹⁷ to 10²¹ per cm³ that give the coefficient the carriers' own sign, and leave the Fermi level within 0.5 eV of the gap. At 900 K it is still rising at one of those limits. At 900 K its coefficient is under 100 μV/K in size, so the carriers' own conduction of heat would leave a poor thermoelectric."]}, "run_times": {"this_property": ["r²SCAN+SOC single point with band energies, 3 runs (8 atoms, 60 k-points): from 8 s (bands at 54 k-points) to 16 s (bands at 33 k-points) on 16 vCPUs, summing to 38 s.", "BoltzTraP2, band interpolation and Boltzmann transport (8 atoms, 14 bands, 132 irreducible k-points): 7 s on 4 vCPUs (AMD EPYC).", "BoltzTraP2, band interpolation and search for valleys (8 atoms, 14 bands, 132 irreducible k-points): 4 s on 4 vCPUs (AMD EPYC).", "Together these used 11 vCPU-minutes."]}}